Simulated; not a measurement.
{"property": "how strain changes a hop's barrier", "host": "bixbyite In2O3", "formula": "In2O3", "defect": "Zr on a site of In paired with a vacancy of In", "symbol": "Zr_In–v_In", "method": "Plane-wave PAW DFT, in a supercell of 160 sites with one k-point away from Γ, Gaussian smearing of 0.01 eV and no symmetry, at 0 K and without vibrations, dispersion or spin–orbit coupling. The starts are the lowest form and the highest saddle of the lowest path for long-range travel that a search with elastic bands had found in r²SCAN, without strain and with an older build. That path keeps the vacancy within 5.0 Å of the guest. r²SCAN relaxed the atoms to 0.005 eV/Å without strain, and to 0.01 at each strain of the series. The saddle, to twice those forces, came from a minimum-mode search that tested its curvature and order once but not its ends, and was mostly followed by relaxations across that mode and our own Newton steps along it. HSE06 and PBEsol each moved the atoms again, without strain. Each method has its own lattice and elastic constants, and its cutoff's middle is 570 eV in r²SCAN, 510 eV in HSE06 and 510 eV in PBEsol. Each relaxed cell was searched for lower electronic states. A strained one starts from the unstrained structure and magnetic order, so another form may come lower under strain. Dipoles come from the stress less the perfect supercell's, averaged over the defect's own symmetry. Charged formation energies have Kumagai and Oba's correction, with r²SCAN's static permittivity and its slope in the strain. Their dipoles take the band edge's own slope, in place of the program's estimated offset. A barrier is a plain difference of energies.", "known_error": "This kind missed its check against measurements. The main methods missed five measured migration volumes, all small, by 93% of their mean size on average. Only one was in a host with a gap, germanium, where r²SCAN has the right sign but over twice the size. No saddle's anisotropy was checked. A migration volume can depend on the supercell's size, mostly in oxides and Ge. In r²SCAN a larger supercell changed 13 of 77 migration volumes by over 10% and 0.5 Å³, with a median of 19% among those. Ten of them were among the 32 in oxides, and two among the five in Ge.", "definitions": "Strain and stress are positive in tension. The conventional cell's a lies along x and its b in the plane of x and y, and tensors are listed as xx, yy, zz, yz, xz and xy. The elastic dipole is minus the formation energy's slope in the strain, with the atoms' chemical potentials fixed. The relaxation volume is that energy's slope in the pressure, where 1 Å³ is 6.24 meV/GPa. It's the crystal's change of volume at a fixed number of sites. An atom's listed neighbours are only its nearest, and may leave out bonds that are over about a tenth longer. So these volumes and the series leave out the new site that a vacancy's atom may take elsewhere, which its formation volume and enthalpy would include. A charged defect's values depend on where its electrons go, and have the Fermi level tied to the valence band's top unless they name the conduction band. Where a strain splits either edge, dipoles and slopes take its mean. The barrier is the saddle's energy over the lowest form's, which needn't lie beside it, and leaves out the defect's formation. The migration dipole is the saddle's less the mean over the lowest form's orientations, and a positive migration volume means that pressure raises the barrier. Under biaxial strain the crystal is a film on the named plane with a free face, and under uniaxial stress a bar along the named direction with free sides, both by linear elasticity. Slopes are for the printed orientation under each equivalent plane or direction. The series takes at each sign the one that lowers the energy most, as if the defect could turn, and does so for the form and the saddle separately, so it gives the easiest copy of this hop, which needn't be enough for long-range travel. The barrier's slopes hold only while a strain splits the lowest form's orientations by less than kT.", "notes": ["Another saddle on the path lay within 0.15 eV of this one, and could become the highest under strain.", "This charge needn't be the stable one at a given Fermi level.", "The series changes the barrier by more than the margin at which the search met another form. No such rival was strained, so at the larger strains this needn't be the barrier to travel."], "host_crystal": {"space_group": "Ia-3", "a_b_c_Å": {"r²SCAN": [10.157, 10.157, 10.157], "HSE06": [10.139, 10.139, 10.139], "PBEsol": [10.161, 10.161, 10.161]}, "volume_per_atom_Å3": {"r²SCAN": 13.1, "HSE06": 13.03, "PBEsol": 13.11}, "bulk_modulus_GPa": {"r²SCAN": 169, "HSE06": 171, "PBEsol": 159}, "elastic_constants_in_r²SCAN_GPa": {"C11": 254, "C12": 127, "C44": 65}, "band_gap_eV": {"r²SCAN": 1.67, "HSE06": 2.64, "PBEsol": 1.04}, "gap_under_pressure_meV_per_GPa": {"r²SCAN": 33.7, "HSE06": 37.1, "PBEsol": 33.1}}, "lowest_form": {"charge": -2, "net_spin_μB": 0, "structure_in_r²SCAN": {"point_group_within_0.1_Å": "1", "in_words": "One Zr has 6 O at 1.98 to 2.26 Å, and lies on a site of In, which in the perfect crystal has 6 neighbours at a mean 2.19 Å. A site of In, which in the perfect crystal has 6 neighbours at a mean 2.18 Å, is empty, with 6 O at 2.42 to 2.54 Å from its middle. The host's other largest moves are O by 0.38 Å and O by 0.34 Å.", "nearest_atoms_Å": ["Zr 1.24 0.02 -1.08", "O -0.03 -1.41 -0.58", "O 0.28 1.59 -0.17", "O 0.23 0.85 -2.71", "O 2.42 -0.92 -2.63", "O 2.91 1.26 -0.36", "O 2.53 -1.40 0.11", "O 0.36 -1.15 2.52", "O -2.70 -1.61 2.23", "O -2.82 1.13 -0.38", "O -2.38 1.45 2.67"]}, "Bader_charges_and_volumes_in_r²SCAN": "Zr +2.64 e and 10.7 Å³; the perfect host's In +1.96 e and 12.3 Å³; the perfect host's O -1.30 e and 13.6 Å³", "elastic_dipole_eV": {"r²SCAN": [5.5, 4.0, 5.5, 2.0, 2.1, 1.4], "HSE06": [6.6, 5.1, 6.6, 1.8, 1.7, 1.3], "PBEsol": [4.4, 2.7, 4.3, 1.6, 1.7, 1.1]}, "relaxation_volume_Å3": {"r²SCAN": 4.7, "HSE06": 5.7, "PBEsol": 3.8}, "relaxation_volume_with_the_Fermi_level_at_the_conduction_band_Å3": {"r²SCAN": -6.1, "HSE06": -6.2, "PBEsol": -6.8}}, "saddle": {"charge": -2, "net_spin_μB": 0, "structure_in_r²SCAN": {"point_group_within_0.1_Å": "1", "in_words": "One Zr lies between the sites, with 4 O at 1.92 to 2.15 Å. A site of In, which in the perfect crystal has 6 neighbours at a mean 2.19 Å, is empty, with 6 O at 2.12 to 2.55 Å from its middle. A site of In, which in the perfect crystal has 6 neighbours at a mean 2.19 Å, is empty, with 4 O at 2.11 to 2.21 Å and 2 O at 2.39 to 2.48 Å from its middle. The host's other largest moves are O by 0.53 Å, O by 0.33 Å, O by 0.31 Å and O by 0.31 Å.", "nearest_atoms_Å": ["Zr -0.39 0.34 -0.16", "O 0.20 -1.35 0.56", "O -2.20 1.27 -0.01", "O -0.15 1.26 -2.03", "O -0.15 1.10 1.84", "O -2.58 -1.48 0.05", "O 0.23 -1.48 -2.28", "O 2.38 1.60 -0.08", "O -2.69 -1.20 -2.90", "O 2.93 1.32 2.91", "O 2.55 -1.74 2.80", "O 2.99 -1.38 -0.31"]}, "Bader_charges_and_volumes_in_r²SCAN": "Zr +2.60 e and 12.2 Å³", "elastic_dipole_eV": {"r²SCAN": [2.5, 6.9, -6.3, -3.4, -5.0, -2.6], "HSE06": [6.2, 9.8, -3.4, -2.1, -4.8, -2.1], "PBEsol": [1.0, 5.4, -6.8, -3.0, -4.6, -2.3]}, "relaxation_volume_Å3": {"r²SCAN": 1.0, "HSE06": 3.9, "PBEsol": -0.1}, "relaxation_volume_with_the_Fermi_level_at_the_conduction_band_Å3": {"r²SCAN": -9.8, "HSE06": -8.0, "PBEsol": -10.7}}, "hop": {"largest_moves_between_its_ends": "Zr by (1.3, 1.1, 1.2) Å", "barrier_eV": {"r²SCAN": 2.72, "HSE06": 2.83, "PBEsol": 2.59}, "migration_dipole_eV": {"r²SCAN": [-2.4, 1.9, -11.3, -3.4, -5.0, -2.6], "HSE06": [0.1, 3.8, -9.5, -2.1, -4.8, -2.1], "PBEsol": [-2.7, 1.6, -10.6, -3.0, -4.6, -2.3]}, "migration_volume_Å3": {"r²SCAN": -3.7, "HSE06": -1.8, "PBEsol": -3.9}, "slopes_of_the_barrier": {"meV_per_%_of_biaxial_strain": {"(0 0 1)": {"r²SCAN": -107, "HSE06": -132, "PBEsol": -94}, "(0 1 0)": {"r²SCAN": 156, "HSE06": 131, "PBEsol": 149}, "(1 0 0)": {"r²SCAN": 69, "HSE06": 59, "PBEsol": 62}}, "meV_per_%_of_strain_under_uniaxial_stress": {"[1 1 0]": {"r²SCAN": -2, "HSE06": -16, "PBEsol": -1}, "[1 -1 0]": {"r²SCAN": -71, "HSE06": -73, "PBEsol": -62}, "[1 0 -1]": {"r²SCAN": -13, "HSE06": -19, "PBEsol": -11}, "[1 0 1]": {"r²SCAN": 119, "HSE06": 108, "PBEsol": 111}, "[0 1 -1]": {"r²SCAN": -21, "HSE06": -8, "PBEsol": -18}, "[0 1 1]": {"r²SCAN": 68, "HSE06": 48, "PBEsol": 60}}}, "classical_rates_with_an_assumed_prefactor_of_1e13_per_s": {"at_400_°C": {"log10_of_hops_per_s": {"r²SCAN": -7.3, "HSE06": -8.2, "PBEsol": -6.4}, "factor_at_1_GPa_of_pressure": {"r²SCAN": 1.5, "HSE06": 1.2, "PBEsol": 1.5}, "range_of_the_methods_in_decades": 1.8}}}, "agreement_of_the_methods": "Each of the defect's volumes and slopes has 3 methods. Of the 14 that aren't close to zero, they differ on the sign of 1 (the volume of the saddle), and their range is a median 29% of the largest size.", "series_in_r²SCAN": {"hydrostatic_pressure": {"volume_change_%": [-1.5, 0.0, 1.5], "pressure_GPa": [2.63, 0.0, -2.44], "lowest_form": {"mean_distance_from_Zr_to_its_5_nearest_O_Å": [2.089, 2.097, 2.104], "mean_distance_from_an_empty_site_of_In_to_its_neighbours_Å": [2.431, 2.465, 2.497]}, "saddle": {"mean_distance_from_Zr_to_its_4_nearest_O_Å": [2.069, 2.054, 2.044], "mean_distance_from_an_empty_site_of_In_to_its_neighbours_Å": [2.26, 2.289, 2.317]}, "barrier_eV": [2.639, 2.715, 2.758]}, "biaxial_strain_on_(0 0 1)_unless_another_is_named": {"strain_%": [-2.0, -1.0, 0.0, 1.0, 2.0], "stress_GPa": [-5.35, -2.6, 0.0, 2.47, 4.81], "volume_change_per_unit_strain": 1.0, "lowest_form": {"plane": ["(1 0 0)", "(1 0 0)", null, "(0 1 0)", "(0 1 0)"], "mean_distance_from_Zr_to_its_5_nearest_O_Å": [2.082, 2.089, 2.097, 2.1, 2.103], "mean_distance_from_an_empty_site_of_In_to_its_neighbours_Å": [2.425, 2.444, 2.465, 2.49, 2.515]}, "saddle": {"plane": ["(0 1 0)", "(0 1 0)", null, "(0 0 1)", "(0 0 1)"], "mean_distance_from_Zr_to_its_4_nearest_O_Å": [2.088, 2.07, 2.054, 2.043, 2.035], "mean_distance_from_an_empty_site_of_In_to_its_neighbours_Å": [2.243, 2.264, 2.289, 2.31, 2.332]}, "barrier_eV": [2.376, 2.556, 2.715, 2.619, 2.509]}, "uniaxial_stress_along_[1 1 0]_unless_another_is_named": {"strain_%": [-1.0, 0.0, 1.0], "stress_GPa": [-1.76, 0.0, 1.7], "volume_change_per_unit_strain": 0.34, "lowest_form": {"direction": ["[0 1 -1]", null, "[1 0 1]"], "mean_distance_from_Zr_to_its_5_nearest_O_Å": [2.095, 2.097, 2.099], "mean_distance_from_an_empty_site_of_In_to_its_neighbours_Å": [2.459, 2.465, 2.473]}, "saddle": {"direction": ["[1 0 1]", null, "[1 -1 0]"], "mean_distance_from_Zr_to_its_4_nearest_O_Å": [2.061, 2.054, 2.053], "mean_distance_from_an_empty_site_of_In_to_its_neighbours_Å": [2.28, 2.289, 2.296]}, "barrier_eV": [2.625, 2.715, 2.676]}}, "run_times": ["r²SCAN relaxation and search for lower states of the perfect supercell, in the DFT code (160 atoms): 91 s on 16 vCPUs (AMD EPYC).", "r²SCAN relaxation and search for lower states, in the DFT code (159 atoms): 134 s on 16 vCPUs (AMD EPYC).", "r²SCAN relaxations and searches for lower states under strain of the perfect supercell, in the DFT code, 7 runs (160 atoms): 141 to 301 s each on 16 vCPUs (AMD EPYC).", "r²SCAN relaxations and searches for lower states under strain, in the DFT code (159 atoms): 944 s on 16 vCPUs (AMD EPYC).", "r²SCAN saddle search and search for lower states, in the DFT code (159 atoms): 363 s on 16 vCPUs (AMD EPYC).", "r²SCAN saddle searches and searches for lower states under strain, in the DFT code (159 atoms): 897 s on 16 vCPUs (AMD EPYC).", "HSE06 relaxation and search for lower states of the perfect supercell, in the DFT code (160 atoms): 33 s on one H200.", "HSE06 relaxation and search for lower states, in the DFT code (159 atoms): 29 s on one H200.", "HSE06 saddle search and search for lower states, in the DFT code (159 atoms): 34 s on one H200.", "PBEsol relaxation and search for lower states of the perfect supercell, in the DFT code (160 atoms): 94 s on 8 vCPUs (AMD EPYC).", "PBEsol relaxation and search for lower states, in the DFT code (159 atoms): 96 s on 8 vCPUs (AMD EPYC).", "PBEsol saddle search and search for lower states, in the DFT code (159 atoms): 280 s on 8 vCPUs (Intel Xeon)."]}